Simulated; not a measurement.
{"formula": "ZrPt", "space_group": "Cmcm", "property": "relaxed structure and ground state", "method": {"name": "optB86b-vdW", "program": "VASP 6.6.1", "in_general": "The crystal is relaxed with density functional theory in VASP, a plane-wave PAW code, using optB86b-vdW, a nonlocal van der Waals functional, with spin. DFT starts from a learned potential's guess (PET-MAD or PET-OMat) where that lies near the starting structure, and from the starting structure too where the guess goes far. A few collinear magnetic orders are tried wherever a moment survives, and the relaxation keeps the starting symmetry unless such an order lowers it. All this is at 0 K, for perfectly ordered crystals, without zero-point energy, spin–orbit coupling or a Hubbard U. VASP gives the energies, forces and stresses, and our own optimiser moves the atoms and the cell, with the stress corrected for the finite cutoff."}, "structure": {"cell": {"a": 3.423, "b": 10.356, "c": 4.289}, "sites": [["Zr", "4c", 0, 0.1415, 0.25], ["Pt", "4c", 0, 0.4077, 0.25]], "relaxed_in": "optB86b-vdW", "starting_structure": "a calculated one from the Materials Project", "before_relaxation": {"space_group": "Cmcm", "cell": {"a": 3.433, "b": 10.407, "c": 4.282}, "sites": [["Zr", "4c", 0, 0.1413, 0.25], ["Pt", "4c", 0, 0.4077, 0.25]]}}, "values": {"volume_Å3_per_atom": 19.01, "density_g_per_cm3": 12.51, "formation_energy_eV_per_atom": -1.122, "band_gap_eV": 0.0, "magnetic_order": "none"}, "notes_on_the_results": {"notes": ["Relaxed ZrPt: space group Cmcm, 4 atoms in the primitive cell, 19.01 Å³ per atom, 12.51 g/cm³", "Neighbours: Zr has 7 Pt (1 at 2.76, 4 at 2.79 and 2 at 2.96 Å) and 8 Zr (2 at 3.42, 4 at 3.55 and 2 at 3.63 Å). Pt has 7 Zr (1 at 2.76, 4 at 2.79 and 2 at 2.96 Å) and 2 Pt at 2.87 Å.", "Formation energy: −1.122 eV per atom, from hcp Zr (space group P6_3/mmc) and fcc Pt (space group Fm-3m).", "Magnetism: no moments. No lower state came from starting with parallel spins.", "Band gap (optB86b-vdW): none, so it is a metal. The density of states at the Fermi level, averaged over about 0.1 eV, is 0.40 per eV per atom."]}, "run_times": {"this_calculation": ["VASP, optB86b-vdW single point, 3 runs (4 atoms, light settings): from 25 s (270 k-points) to 58 s (270 k-points, spin-polarised) on 16 vCPUs, summing to 1.9 min.", "The learned potential PET-OMat, finite-difference Hessian to precondition DFT's relaxation, 2 runs (4 atoms): 10 s each on 4 vCPUs (AMD EPYC).", "VASP, optB86b-vdW relaxation, 2 runs (4 atoms): 73 s (240 k-points, 3 steps) and 6.1 min (1,536 k-points, 4 steps) on 16 vCPUs (Intel Xeon).", "VASP, optB86b-vdW single point with band energies (4 atoms, 576 k-points, bands at 262 k-points): 65 s on 16 vCPUs (AMD EPYC).", "Together these used 2.8 vCPU-hours."]}}